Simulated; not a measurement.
{"material": "amorphous Al₀.₆Zr₀.₄O₁.₇ on monolayer MoSe₂", "family": "amorphous insulators on monolayer channels", "design": {"channel": "MoSe2", "host": "Al", "guest": "Zr", "share": 0.4, "nitrogen": 0}, "what": "one periodic stack of amorphous Al₀.₆Zr₀.₄O₁.₇ and monolayer MoSe₂, with two interfaces", "formula": "Al30Mo12Zr20H8O89Se24", "method": "A stack is periodic, with one perfect trigonal prismatic sheet of 12 formula units between the two faces of a film of the insulator. The film was melted and quenched alone by the learned potential PET-MAD, with every mass set to 25 u, and four hydrogens on each face, which extra anions balance (two H₂O in an oxide). Restraints kept it within 21 Å, the anions apart, and each hydrogen on an anion near its face. That potential, with D3's dispersion, laid the sheet on the film and set the stack's height. Then r²SCAN+rVV10 relaxed its atoms for up to about eight steps at Γ, and r²SCAN at one other k-point lined up the sheet and the film's middle by the potentials at their atoms. The insulator's edges are medians over 6 cells of the glass alone, which PET-MAD quenched and r²SCAN relaxed. They are from PBE0 with 1/ε∞ of exact exchange, in one snapshot of PET-MAD's zero-point and 300 K vibrations. The sheet is cut from the 2H crystal, as r²SCAN+rVV10 relaxes that. Its edges are the free sheet's in HSE06, each moved as spin–orbit coupling moves r²SCAN's. The code is our DFT code, but for the crystal, the spin–orbit shifts and the glass's ε∞, which are VASP's.", "check_against_measurements": {"summary": "This method failed its check, against 20 barriers for holes by photoemission on MoS₂ and WS₂ of one or more layers. A change of insulator was 1.31 eV off (root mean square), where 0.5 was allowed and predicting no change gives 1.28. The values were 1.0 eV off, and the worst, one each of TiO₂ and ZnO, 2.5 eV. Three changes of channel on silica were 0.95 eV off, against 0.57. Six conduction edges by internal photoemission were from 0.4 eV too low to 1.4 eV too high. These figures are from before hydrogen was tethered to the anions in the melt. The channel's gap, which the barrier for electrons subtracts, is unchecked, as are the density, the permittivity and the bonds.", "properties": {}}, "caveats": ["The barriers rest on the dipoles of the film's faces, which the potential and the assumed amount of hydrogen set, and the standard errors leave that out. The potential feels no long-range field, and nothing keeps a film unpolarised. So a stack's barriers are for the film's middle, between faces whose own can differ by 2 eV. An insulator that is grown on a sheet may meet it quite differently, and its screening of the sheet's gap isn't included.", "A stack has a gap if r²SCAN gives it over 0.3 eV at its one k-point. The others are averaged in, and the mean is unsound if they are the majority.", "By our own rule, a cell is partly crystallised if its cations' strongest Bragg peak is over half a perfect crystal's. Glassy ones have 0.15 to 0.4 of it, and some lie between.", "The hybrid's gaps of these glasses can miss those of real films by about 2 eV either way. Silica's is 9.9 eV against a measured 8.9 (Afanas'ev and Stesmans, 2000).", "The quick quench leaves defects in some films, such as molecules of water, or silicon with under four anions."], "this_stack": {"electron_barrier_ev": 2.227, "hole_barrier_ev": 2.612, "r2scan_gap_at_one_k_point_ev": 1.987}, "mean_of_all_stacks": {"electron_barrier_ev": 1.943, "hole_barrier_ev": 2.895, "percent_with_a_gap": 100.0}, "partly_crystallised": false, "strongest_bragg_peak_of_the_cations": 0.171, "closest_pair_across_without_hydrogen": {"atoms": "Se–O", "angstrom": 2.89}, "hydrogens_on_no_anion": 0, "oxygens_with_two_or_more_hydrogens": 1, "quench_ps": 14.4, "structure_from_learned_potential": {"lattice_angstrom": [[11.46, 0.0, 0.0], [-5.73, 9.924, 0.0], [0.0, 0.0, 25.843]], "sites_fractional": [["Mo", 0.1568, 0.6635, 0.057], ["Se", 0.8234, 0.3298, 0.9931], ["Se", 0.8244, 0.3293, 0.122], ["Mo", 0.3217, 0.9948, 0.0579], ["Se", 0.989, 0.6621, 0.9933], ["Se", 0.99, 0.6635, 0.121], ["Mo", 0.1575, 0.164, 0.0565], ["Se", 0.8234, 0.8295, 0.9925], ["Se", 0.8229, 0.8313, 0.121], ["Mo", 0.3241, 0.4976, 0.0568], ["Se", 0.9895, 0.164, 0.993], ["Se", 0.9902, 0.1629, 0.1197], ["Mo", 0.4891, 0.8296, 0.0561], ["Se", 0.1571, 0.4972, 0.9929], ["Se", 0.1572, 0.497, 0.1209], ["Mo", 0.4905, 0.3319, 0.0583], ["Se", 0.1563, 0.996, 0.9931], ["Se", 0.155, 0.9966, 0.1211], ["Mo", 0.6573, 0.664, 0.0569], ["Se", 0.325, 0.3309, 0.9931], ["Se", 0.3222, 0.3306, 0.1213], ["Mo", 0.8222, 0.9957, 0.0565], ["Se", 0.4907, 0.6632, 0.9924], ["Se", 0.4905, 0.6646, 0.1207], ["Mo", 0.6588, 0.1628, 0.0578], ["Se", 0.3221, 0.8305, 0.9927], ["Se", 0.3236, 0.8292, 0.1212], ["Mo", 0.8234, 0.4959, 0.0576], ["Se", 0.4912, 0.1637, 0.9963], ["Se", 0.4905, 0.1627, 0.1218], ["Mo", 0.9887, 0.8291, 0.057], ["Se", 0.6568, 0.4959, 0.9937], ["Se", 0.6578, 0.4984, 0.1217], ["Mo", 0.9903, 0.3308, 0.0571], ["Se", 0.6565, 0.9971, 0.9923], ["Se", 0.6554, 0.9942, 0.1202], ["Al", 0.0729, 0.8731, 0.4006], ["Al", 0.7571, 0.2113, 0.8365], ["Zr", 0.6838, 0.2455, 0.7237], ["O", 0.1629, 0.4019, 0.3184], ["O", 0.9863, 0.2927, 0.2408], ["Zr", 0.5116, 0.4451, 0.6699], ["O", 0.2155, 0.8504, 0.6604], ["O", 0.5658, 0.0638, 0.685], ["O", 0.4652, 0.3596, 0.5998], ["Al", 0.172, 0.3005, 0.425], ["Al", 0.9967, 0.8178, 0.5153], ["O", 0.8176, 0.9852, 0.4335], ["O", 0.5653, 0.3785, 0.4601], ["O", 0.2309, 0.8831, 0.3931], ["Zr", 0.106, 0.9493, 0.6611], ["Zr", 0.2855, 0.6229, 0.6404], ["O", 0.3617, 0.5614, 0.7878], ["O", 0.761, 0.7753, 0.7755], ["O", 0.3321, 0.6935, 0.3478], ["O", 0.5759, 0.996, 0.4876], ["O", 0.0916, 0.7729, 0.5547], ["O", 0.0692, 0.5341, 0.6343], ["O", 0.4246, 0.7995, 0.6771], ["O", 0.0284, 0.9991, 0.4052], ["Zr", 0.0052, 0.2018, 0.8362], ["Al", 0.9816, 0.4189, 0.6836], ["O", 0.2331, 0.4795, 0.4207], ["O", 0.8418, 0.783, 0.5435], ["Zr", 0.3706, 0.9643, 0.7184], ["O", 0.244, 0.0419, 0.7226], ["Al", 0.2517, 0.8607, 0.5903], ["O", 0.254, 0.7018, 0.5766], ["O", 0.6932, 0.4391, 0.3617], ["O", 0.219, 0.0155, 0.5934], ["Al", 0.5184, 0.3521, 0.5289], ["O", 0.0874, 0.2296, 0.4842], ["Zr", 0.6407, 0.2139, 0.3443], ["O", 0.5534, 0.8116, 0.7736], ["Zr", 0.975, 0.4035, 0.4293], ["Al", 0.3814, 0.721, 0.7516], ["O", 0.7255, 0.1593, 0.2886], ["O", 0.1375, 0.279, 0.7785], ["O", 0.603, 0.5398, 0.5358], ["Al", 0.9841, 0.0505, 0.4647], ["O", 0.9108, 0.8873, 0.6344], ["O", 0.9462, 0.78, 0.3536], ["O", 0.6044, 0.3556, 0.6999], ["Al", 0.8184, 0.2132, 0.6033], ["Zr", 0.7884, 0.9188, 0.5833], ["O", 0.9319, 0.3514, 0.8381], ["O", 0.7391, 0.1202, 0.776], ["O", 0.3673, 0.1483, 0.8884], ["O", 0.1187, 0.1764, 0.8848], ["O", 0.3176, 0.7545, 0.4484], ["Zr", 0.4802, 0.3462, 0.387], ["O", 0.7282, 0.6834, 0.4088], ["O", 0.9869, 0.7583, 0.4526], ["O", 0.5656, 0.1811, 0.4211], ["Al", 0.2159, 0.7175, 0.3913], ["Al", 0.7557, 0.6174, 0.5716], ["Al", 0.0144, 0.2288, 0.5456], ["O", 0.1092, 0.5223, 0.4926], ["O", 0.3018, 0.1915, 0.8042], ["O", 0.6161, 0.8112, 0.3718], ["Al", 0.2283, 0.1895, 0.7423], ["O", 0.8065, 0.0364, 0.2088], ["O", 0.9622, 0.8123, 0.7187], ["Zr", 0.5051, 0.2579, 0.8242], ["O", 0.857, 0.3323, 0.3602], ["O", 0.8341, 0.4602, 0.4534], ["O", 0.3362, 0.3548, 0.716], ["O", 0.6727, 0.0646, 0.5859], ["O", 0.9384, 0.3287, 0.5591], ["Zr", 0.7585, 0.7701, 0.6894], ["O", 0.4795, 0.2276, 0.3301], ["O", 0.3444, 0.5213, 0.5315], ["Al", 0.5314, 0.0655, 0.5437], ["O", 0.8194, 0.2902, 0.6603], ["O", 0.4858, 0.6597, 0.4614], ["O", 0.0874, 0.3486, 0.6898], ["Zr", 0.9476, 0.8099, 0.7936], ["O", 0.6121, 0.1809, 0.8745], ["Al", 0.0697, 0.2206, 0.6495], ["Al", 0.2351, 0.4296, 0.7404], ["O", 0.0467, 0.5899, 0.3895], ["O", 0.2891, 0.2591, 0.4059], ["Zr", 0.5544, 0.616, 0.798], ["O", 0.6526, 0.7698, 0.8606], ["O", 0.716, 0.3368, 0.8039], ["O", 0.6019, 0.247, 0.5326], ["O", 0.1178, 0.9302, 0.8459], ["Al", 0.212, 0.1099, 0.86], ["O", 0.369, 0.5081, 0.6302], ["Zr", 0.958, 0.2586, 0.3188], ["O", 0.1054, 0.121, 0.6882], ["Al", 0.7497, 0.0616, 0.4729], ["O", 0.7023, 0.6205, 0.6368], ["O", 0.9174, 0.1325, 0.6147], ["O", 0.8006, 0.232, 0.4641], ["O", 0.5771, 0.6091, 0.7195], ["O", 0.6875, 0.8873, 0.6564], ["O", 0.0815, 0.9975, 0.5056], ["O", 0.4552, 0.5206, 0.3652], ["O", 0.3226, 0.8302, 0.7711], ["O", 0.9365, 0.0101, 0.8045], ["O", 0.9247, 0.6343, 0.8138], ["O", 0.4323, 0.955, 0.5939], ["Al", 0.2967, 0.5191, 0.3539], ["O", 0.9074, 0.4381, 0.7379], ["Al", 0.5664, 0.6616, 0.4048], ["Al", 0.7282, 0.0144, 0.2678], ["O", 0.3616, 0.0288, 0.504], ["O", 0.8581, 0.0385, 0.3177], ["Zr", 0.4239, 0.9728, 0.4356], ["O", 0.5103, 0.9832, 0.3639], ["O", 0.24, 0.5821, 0.7181], ["O", 0.8709, 0.0607, 0.5217], ["O", 0.0152, 0.2563, 0.3963], ["O", 0.8529, 0.5422, 0.5639], ["Zr", 0.0331, 0.5613, 0.5587], ["O", 0.155, 0.2775, 0.5891], ["Al", 0.3276, 0.3862, 0.5741], ["Zr", 0.8315, 0.8849, 0.3663], ["O", 0.5774, 0.8642, 0.2754], ["O", 0.5481, 0.4502, 0.8233], ["Al", 0.2524, 0.0877, 0.53], ["Al", 0.8917, 0.4681, 0.8022], ["Al", 0.5574, 0.9429, 0.639], ["O", 0.6052, 0.7864, 0.56], ["O", 0.7408, 0.7665, 0.29], ["Zr", 0.8453, 0.5956, 0.3975], ["Al", 0.2945, 0.5946, 0.4765], ["O", 0.494, 0.1387, 0.7662], ["Al", 0.5249, 0.6376, 0.5247], ["Al", 0.6812, 0.3028, 0.468], ["O", 0.3356, 0.2643, 0.5239], ["Zr", 0.7296, 0.9443, 0.8068], ["O", 0.7997, 0.0901, 0.8653], ["Al", 0.502, 0.8388, 0.3355], ["H", 0.0804, 0.354, 0.2347], ["H", 0.8825, 0.1281, 0.2094], ["H", 0.7168, 0.6734, 0.2876], ["H", 0.6615, 0.7771, 0.2803], ["H", 0.3933, 0.1421, 0.9235], ["H", 0.5744, 0.112, 0.9005], ["H", 0.6262, 0.7661, 0.8963], ["H", 0.1714, 0.8872, 0.8504]]}, "structure_after_r2scan": {"lattice_angstrom": [[11.46, 0.0, 0.0], [-5.73, 9.924, 0.0], [0.0, 0.0, 25.843]], "sites_fractional": [["Mo", 0.1597, 0.6981, 0.0557], ["Se", 0.8261, 0.3643, 0.9915], ["Se", 0.8274, 0.365, 0.1209], ["Mo", 0.3247, 0.0299, 0.0569], ["Se", 0.9919, 0.697, 0.9914], ["Se", 0.9925, 0.698, 0.1199], ["Mo", 0.1597, 0.1986, 0.0554], ["Se", 0.8263, 0.865, 0.9907], ["Se", 0.8259, 0.8652, 0.1198], ["Mo", 0.3257, 0.5308, 0.0555], ["Se", 0.9924, 0.1988, 0.9913], ["Se", 0.9923, 0.1976, 0.1191], ["Mo", 0.492, 0.8654, 0.0554], ["Se", 0.1593, 0.5314, 0.9912], ["Se", 0.1598, 0.5315, 0.1201], ["Mo", 0.4925, 0.3669, 0.0569], ["Se", 0.1593, 0.0308, 0.992], ["Se", 0.1574, 0.031, 0.1203], ["Mo", 0.6606, 0.6987, 0.0554], ["Se", 0.3268, 0.3647, 0.9913], ["Se", 0.3245, 0.365, 0.1205], ["Mo", 0.8251, 0.0307, 0.0553], ["Se", 0.4929, 0.6983, 0.9914], ["Se", 0.4931, 0.6985, 0.1196], ["Mo", 0.6615, 0.198, 0.0566], ["Se", 0.3255, 0.8658, 0.9913], ["Se", 0.3258, 0.8637, 0.1206], ["Mo", 0.8255, 0.5304, 0.0559], ["Se", 0.4946, 0.1994, 0.9952], ["Se", 0.4932, 0.1983, 0.121], ["Mo", 0.9916, 0.8642, 0.0555], ["Se", 0.6589, 0.5307, 0.9916], ["Se", 0.6604, 0.5333, 0.1206], ["Mo", 0.9929, 0.3654, 0.0557], ["Se", 0.6587, 0.0315, 0.9913], ["Se", 0.659, 0.03, 0.12], ["Al", 0.0735, 0.8654, 0.4014], ["Al", 0.7548, 0.2017, 0.837], ["Zr", 0.6843, 0.2369, 0.724], ["O", 0.1639, 0.3913, 0.3198], ["O", 0.9846, 0.2869, 0.2422], ["Zr", 0.5117, 0.4363, 0.6705], ["O", 0.2136, 0.841, 0.6608], ["O", 0.565, 0.0557, 0.6846], ["O", 0.4665, 0.3511, 0.6001], ["Al", 0.1722, 0.2925, 0.4252], ["Al", 0.996, 0.8098, 0.5161], ["O", 0.8165, 0.976, 0.4341], ["O", 0.5658, 0.3711, 0.4609], ["O", 0.2308, 0.8743, 0.3934], ["Zr", 0.1047, 0.9403, 0.662], ["Zr", 0.2851, 0.6136, 0.6398], ["O", 0.3625, 0.5551, 0.7874], ["O", 0.7607, 0.7646, 0.777], ["O", 0.3322, 0.6849, 0.3484], ["O", 0.5747, 0.9877, 0.4877], ["O", 0.0904, 0.7652, 0.5558], ["O", 0.0684, 0.5266, 0.6345], ["O", 0.4241, 0.7906, 0.676], ["O", 0.0284, 0.9911, 0.406], ["Zr", 0.0034, 0.1933, 0.8364], ["Al", 0.9801, 0.4111, 0.6836], ["O", 0.2336, 0.4714, 0.421], ["O", 0.8404, 0.7747, 0.5436], ["Zr", 0.3712, 0.9564, 0.7184], ["O", 0.243, 0.033, 0.723], ["Al", 0.2506, 0.8524, 0.5911], ["O", 0.2526, 0.6932, 0.5764], ["O", 0.6945, 0.4302, 0.3629], ["O", 0.2191, 0.0083, 0.5941], ["Al", 0.518, 0.3439, 0.5294], ["O", 0.0882, 0.2213, 0.4846], ["Zr", 0.6423, 0.2073, 0.3443], ["O", 0.5575, 0.8039, 0.7698], ["Zr", 0.9739, 0.3949, 0.4299], ["Al", 0.3836, 0.7128, 0.7504], ["O", 0.724, 0.1481, 0.2894], ["O", 0.1372, 0.272, 0.7787], ["O", 0.6018, 0.5321, 0.5361], ["Al", 0.9831, 0.042, 0.4653], ["O", 0.91, 0.8797, 0.6348], ["O", 0.9467, 0.7719, 0.3547], ["O", 0.6032, 0.3463, 0.7008], ["Al", 0.8172, 0.2055, 0.603], ["Zr", 0.7882, 0.9107, 0.5835], ["O", 0.9299, 0.3416, 0.8382], ["O", 0.735, 0.1111, 0.7762], ["O", 0.3654, 0.1358, 0.8878], ["O", 0.1157, 0.1663, 0.8847], ["O", 0.3169, 0.7457, 0.4488], ["Zr", 0.4807, 0.337, 0.3874], ["O", 0.7287, 0.6754, 0.4098], ["O", 0.9879, 0.7509, 0.4535], ["O", 0.5644, 0.1741, 0.4209], ["Al", 0.2158, 0.7086, 0.3917], ["Al", 0.7543, 0.6095, 0.572], ["Al", 0.0147, 0.2211, 0.5458], ["O", 0.1092, 0.5142, 0.4928], ["O", 0.2992, 0.1818, 0.8045], ["O", 0.6163, 0.8031, 0.3725], ["Al", 0.2272, 0.1809, 0.7427], ["O", 0.8068, 0.0233, 0.2093], ["O", 0.9602, 0.8028, 0.7191], ["Zr", 0.5033, 0.2475, 0.8244], ["O", 0.8583, 0.3247, 0.3603], ["O", 0.8346, 0.4522, 0.4542], ["O", 0.3352, 0.3462, 0.7162], ["O", 0.6717, 0.0567, 0.5856], ["O", 0.9385, 0.321, 0.5592], ["Zr", 0.7573, 0.7623, 0.6902], ["O", 0.4814, 0.2215, 0.3296], ["O", 0.3431, 0.5127, 0.5322], ["Al", 0.5302, 0.0572, 0.5439], ["O", 0.8183, 0.2827, 0.66], ["O", 0.4853, 0.6513, 0.462], ["O", 0.0855, 0.3402, 0.6899], ["Zr", 0.947, 0.7997, 0.7941], ["O", 0.6112, 0.1734, 0.875], ["Al", 0.0674, 0.2111, 0.6501], ["Al", 0.2348, 0.4216, 0.7403], ["O", 0.0463, 0.5817, 0.3902], ["O", 0.2898, 0.2514, 0.4063], ["Zr", 0.5537, 0.6066, 0.7986], ["O", 0.6405, 0.7621, 0.8602], ["O", 0.7148, 0.3277, 0.8039], ["O", 0.6015, 0.2385, 0.5328], ["O", 0.1145, 0.921, 0.8467], ["Al", 0.2104, 0.1007, 0.8606], ["O", 0.3691, 0.4989, 0.6306], ["Zr", 0.959, 0.2496, 0.3193], ["O", 0.1032, 0.1119, 0.689], ["Al", 0.7485, 0.0532, 0.4731], ["O", 0.7015, 0.6131, 0.6369], ["O", 0.9155, 0.1242, 0.6151], ["O", 0.7985, 0.2229, 0.4636], ["O", 0.5784, 0.6005, 0.7199], ["O", 0.6877, 0.8803, 0.6561], ["O", 0.0804, 0.9893, 0.5064], ["O", 0.4564, 0.513, 0.3658], ["O", 0.3236, 0.8206, 0.7702], ["O", 0.9341, 0.003, 0.8031], ["O", 0.9261, 0.6254, 0.814], ["O", 0.4311, 0.9466, 0.5938], ["Al", 0.298, 0.5108, 0.3542], ["O", 0.9055, 0.4279, 0.7382], ["Al", 0.5671, 0.6537, 0.4055], ["Al", 0.7286, 0.0043, 0.2681], ["O", 0.3606, 0.0215, 0.504], ["O", 0.8585, 0.0296, 0.3181], ["Zr", 0.4235, 0.9655, 0.4358], ["O", 0.5104, 0.9741, 0.3649], ["O", 0.241, 0.574, 0.7173], ["O", 0.8708, 0.0539, 0.5219], ["O", 0.0139, 0.2472, 0.3974], ["O", 0.852, 0.5349, 0.564], ["Zr", 0.0324, 0.5535, 0.5588], ["O", 0.154, 0.2684, 0.5898], ["Al", 0.3271, 0.3774, 0.5748], ["Zr", 0.8318, 0.8766, 0.3669], ["O", 0.5774, 0.8549, 0.2759], ["O", 0.5467, 0.4404, 0.8229], ["Al", 0.2516, 0.0799, 0.5308], ["Al", 0.8908, 0.4583, 0.8027], ["Al", 0.5572, 0.9346, 0.6387], ["O", 0.6043, 0.7788, 0.5605], ["O", 0.7415, 0.7563, 0.2914], ["Zr", 0.8459, 0.588, 0.3982], ["Al", 0.2943, 0.5866, 0.4769], ["O", 0.4929, 0.1291, 0.7663], ["Al", 0.5236, 0.6297, 0.5255], ["Al", 0.6806, 0.2953, 0.4682], ["O", 0.3351, 0.2563, 0.5245], ["Zr", 0.7277, 0.9356, 0.807], ["O", 0.7975, 0.0808, 0.8651], ["Al", 0.5025, 0.8305, 0.336], ["H", 0.078, 0.3462, 0.2339], ["H", 0.8834, 0.1143, 0.2086], ["H", 0.7239, 0.6657, 0.2864], ["H", 0.6616, 0.7639, 0.2807], ["H", 0.3948, 0.1359, 0.923], ["H", 0.5752, 0.1066, 0.902], ["H", 0.6122, 0.758, 0.8956], ["H", 0.1648, 0.8755, 0.8536]]}, "definitions": "The barrier for holes is the channel's valence edge less the insulator's, and that for electrons is the insulator's conduction edge less the channel's. By our own rule, the glass's valence edge passes over one filled level for every 20 anions, which in oxides usually puts it 0.2 to 0.7 eV under the highest, and with nitrogen can put it further. Its conduction edge passes over up to as many empty levels that are spread over fewer than ten atoms.", "run_times": ["r²SCAN and HSE06 on the channel in our DFT code, 2 runs (3 to 12 atoms): 10 to 58 s each on 16 vCPUs (AMD EPYC).", "melt, quench and vibrations of the glass with PET-MAD, 6 runs (108 atoms): 985 to 3,198 s each on 4 vCPUs (AMD EPYC, Intel Xeon).", "r²SCAN relaxation of the glass in our DFT code, 6 runs (108 atoms): 69 to 282 s each on 16 vCPUs (AMD EPYC, Intel Xeon).", "levels of the glass in our DFT code, once with HSE06 and twice with dielectric-dependent PBE0, 6 runs (108 atoms): 236 to 320 s each on 16 vCPUs (AMD EPYC).", "melt and quench of the film with PET-MAD, 16 runs (147 atoms): 2,376 to 3,524 s each on 4 vCPUs (AMD EPYC).", "relaxation of the sheet on the film with PET-MAD and D3, 16 runs (183 atoms): 466 to 1,079 s each on 4 vCPUs (AMD EPYC).", "r²SCAN+rVV10 relaxation of the stack in our DFT code, 16 runs (183 atoms): 92 to 202 s each on 16 vCPUs (AMD EPYC, Intel Xeon)."]}